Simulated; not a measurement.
{"formula": "La2YSi2", "space_group": "P4/mbm", "property": "plasma frequency and Fermi velocity", "method": {"name": "r²SCAN", "program": "The DFT code and BoltzTraP2 26.3.1", "known_error": "In our tests on 28 metals, its plasma frequencies missed the measured ones by 13% in the median and were mostly too high, most of all in the magnets Fe and FeSn, at 1.7 and 2.6 times the measured."}, "notes": ["BoltzTraP2 interpolated the bands from 200 irreducible k-points. The sums over the Fermi surface are at 300 K, without spin–orbit coupling. The plasma frequency is Drude's, unscreened. All electrons are taken to have one mean free path λ, which isn't calculated. Correlations that make electrons heavier are left out.", "These are the figures of the magnetic order that is given, and can change much with that order.", "The remaining notes are on the crystal's structure and ground state.", "r²SCAN can give a metal moments that are too large, or that the real one lacks, and can choose the wrong order."], "caution": "Some of these results are doubtful; see the notes after them.", "values": {"plasma_frequency_eV": 1.48, "rms_fermi_velocity_1e5_m_per_s": 2.98, "resistivity_times_mean_free_path_1e-16_ohm_m2": 74.2, "lowest_plasma_frequency_eV": 1.39, "highest_plasma_frequency_eV": 1.64, "resistivity_times_mean_free_path_along_best_axis_1e-16_ohm_m2": 63.8, "resistivity_times_mean_free_path_along_worst_axis_1e-16_ohm_m2": 80.8, "spin_polarisation_of_current_percent": 55}, "structure": {"cell": {"a": 8.099, "c": 4.211}, "sites": [["La", "4g", 0.1391, 0.6391, 0], ["Y", "2b", 0, 0, 0.5], ["Si", "4h", 0.3337, 0.8337, 0.5]], "relaxed_in": "r²SCAN", "starting_structure": "a calculated one from the Alexandria database"}, "ground_state": {"method": "r²SCAN", "program": "dft", "energy_above_hull_meV_per_atom": 42, "magnetic_order": "ferromagnetic", "kind_of_order_is_decided_in_this_method": false}, "notes_on_the_results": {"notes": ["The plasma frequency is 1.39 eV in the ab plane and 1.64 along c, with a root mean square of 1.48.", "The resistivity times λ is 80.8 × 10⁻¹⁶ Ω m² in the ab plane and 63.8 along c, with a harmonic mean of 74.2.", "The mean plasma frequency is 1.31 eV for the majority spin and 0.70 eV for the minority spin, which add in squares. In these sums the two spins have 0.15 and 0.11 states per eV and atom, with root-mean-square velocities of 3.46 and 2.16 × 10⁵ m/s. With one relaxation time, the current's spin polarisation is 55%, in favour of the majority spin.", "In this method it has few carriers, whose number rests on a slight overlap of the bands, so these figures are only rough.", "The remaining notes are on the crystal's structure and ground state.", "The crystal lies 42 meV per atom above another structure of this formula, one built by analogy with a form of La₂GdSi₂, in space group P4/mbm too but with its atoms arranged differently.", "The magnetic order is undecided, since the lowest states are too close to rank with confidence."]}, "run_times": {"this_property": ["r²SCAN single point with band energies, 5 runs (10 atoms, 288 k-points, spin-polarised): from 21 s (bands at 320 k-points) to 37 s (bands at 90 k-points) on 16 vCPUs, summing to 2.5 min.", "BoltzTraP2, band interpolation and Boltzmann transport, 3 runs (10 atoms, 15 bands): from 4 s (40 irreducible k-points) to 5 s (90 irreducible k-points) on 4 vCPUs (AMD EPYC), summing to 13 s.", "Together these used 41 vCPU-minutes."]}}